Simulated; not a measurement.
{"formula": "MnH2P4O12", "space_group": "P2_1/c", "property": "band gap", "method": {"name": "HSE06, without phonons or spin–orbit coupling", "program": "dft"}, "notes": ["Excitations within a partly filled d shell can absorb light far below this gap.", "Coordinates of k are in the reciprocal axes of the conventional cell.", "The remaining notes are on the crystal's structure and ground state.", "r²SCAN+U can choose the wrong magnetic order, or give one to a crystal that really has none."], "values": {"band_gap_eV": 5.79, "gap_type": "indirect", "valence_top_at": "zone-boundary point k = (0.5, 0, −0.5)", "conduction_bottom_at": "Γ", "least_direct_gap_eV": 5.85, "least_direct_gap_at": "Γ", "sizes_of_the_largest_moments_within_atomic_spheres_μB": {"Mn": 4.29}}, "structure": {"cell": {"a": 5.475, "b": 9.264, "c": 8.826, "beta": 92.34}, "sites": [["Mn", "2a", 0, 0, 0], ["H", "4e", 0.1693, 0.0418, 0.3314], ["P", "4e", 0.2832, 0.7178, 0.7941], ["P", "4e", 0.3762, 0.2216, 0.4467], ["O", "4e", 0.1321, 0.6827, 0.3809], ["O", "4e", 0.1582, 0.1233, 0.4079], ["O", "4e", 0.1728, 0.5863, 0.7204], ["O", "4e", 0.3195, 0.1239, 0.9594], ["O", "4e", 0.4223, 0.6875, 0.1724], ["O", "4e", 0.5067, 0.6557, 0.9008]], "relaxed_in": "r²SCAN+U (U = 1.7 eV on Mn)", "starting_structure": "a guess, made by putting other elements into another crystal's structure, and relaxing or resizing it with learned potentials"}, "ground_state": {"method": "r²SCAN+U", "program": "dft", "energy_above_hull_meV_per_atom": 0, "band_gap_eV": 4.71, "magnetic_order": "antiferromagnetic"}, "notes_on_the_results": {"on_the_method": {"known_error": "We have no test on such salts of divalent manganese, and in our tests on ten ionic halides without moments, to which it gave 4 to 6 eV, HSE06 was 1.1 to 2.6 eV narrower than the measured band gap."}}, "run_times": {"this_property": ["HSE06 single point with band energies (38 atoms, 12 k-points, bands at 6 k-points, spin-polarised): 98 s on 16 vCPUs (Intel Xeon)."]}}